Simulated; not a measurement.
{"formula": "RaPdO3", "space_group": "P6_3/mmc", "property": "band gap", "method": {"name": "HSE06, without phonons or spin–orbit coupling, but for the values that name the coupling", "program": "dft", "known_error": "We have no test on such crystals, and in our tests on nine compounds of Pd, Pt or Ir without moments, none an oxide, fluoride or chloride, HSE06 missed the measured gap by 0.3 eV on average, either way."}, "notes": ["If this gap lies between the filled and the empty d levels of Pd, excitations within that shell can absorb light far below it.", "HSE06's band edges were sought on its k-mesh, at points where the ground state's bands lie at or near their edges, and where its own levels pointed to a narrower gap. So a place that symmetry doesn't fix is usually taken from those bands, and is only rough.", "The change that spin–orbit coupling makes to the gap is from HSE06 made self-consistent with it.", "Coordinates of k are in the reciprocal axes of the conventional cell.", "The remaining notes are on the crystal's structure and ground state.", "Nearly all the compounds of Ra from which the hull is built are copies of like elements' compounds, so a missing competing phase is likelier than usual."], "structure": {"cell": {"a": 5.848, "c": 5.267}, "sites": [["Ra", "2c", "1/3", "2/3", 0.25], ["Pd", "2a", 0, 0, 0], ["O", "6h", 0.8491, 0.6982, 0.25]], "relaxed_in": "r²SCAN", "starting_structure": "a guess, made by putting other elements into another crystal's structure, with its cell estimated from like compounds, by learned potentials and a fit to DFT's volumes"}, "values": {"band_gap_eV": 3.05, "gap_type": "indirect", "valence_top_at": "Γ", "conduction_bottom_at": "near k = (0.49, 0, 0.36)", "least_direct_gap_eV": 3.35, "least_direct_gap_at": "Γ", "band_gap_with_spin_orbit_eV": 2.96, "least_direct_gap_with_spin_orbit_eV": 3.21}, "ground_state": {"method": "r²SCAN", "program": "dft", "energy_above_hull_meV_per_atom": 0, "band_gap_eV": 1.72, "band_gap_with_spin_orbit_eV": 1.66, "magnetic_order": "none"}, "run_times": {"this_property": ["HSE06 single point with band energies, 2 runs (10 atoms): 19 s (36 k-points, bands at 1 k-point) and 56 s (80 k-points, bands at 8 k-points) on 16 vCPUs (Intel Xeon).", "HSE06+SOC single point with band energies (10 atoms, 36 k-points, bands at 1 k-point): 3.8 min on 32 vCPUs (Intel Xeon).", "Together these used 2.4 vCPU-hours."]}}